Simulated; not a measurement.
{"property": "core-level binding energies and their shifts (XPS)", "surface": "bare amorphous InGaZnO₄", "species": "CHF3 (trifluoromethane), adsorbed whole. Its F is near enough to the surface's Zn for a long or partial bond.", "structure_from": "r²SCAN+rVV10 in our DFT code relaxed it, after a search with a learned potential. It's the lowest structure found in which the adsorbate stays whole, and its reactions, which may lead lower, weren't searched for. In that functional it lies at -0.75 eV from the clean slab and the free adsorbate.", "series": ["Core levels after adsorption of the fluoromethanes on bare amorphous InGaZnO₄, changing the number of F", "Core levels after adsorption of compounds of C on bare amorphous InGaZnO₄, changing the ligands"], "slab": "The slab was cut from a glass that the learned potential PET-MAD-S 1.6 quenched from the melt, and that r²SCAN+rVV10 relaxed to zero stress. Its lower part is held, and carries three split water molecules. That potential placed the water, and annealed the slab, and r²SCAN+rVV10 then chose among several forms. Here its cell has 51 O, 12 Zn, 12 In, 12 Ga, 7 H, C and 3 F in all, on 1.16 nm², which makes 0.86 of the added species per nm². This is one patch of 1.2 nm² of one glass, whose sites differ from each other and from other patches'.", "definition": "A binding energy is the energy that takes one electron out of that atom's core shell, with the other electrons relaxed and the nuclei held, as in the main line of an X-ray photoelectron spectrum (XPS). It counts from the clean face's vacuum level, with the substrate's own lines held where they are on the clean face, as spectra are aligned in practice. A measured spectrum counts from the sample's Fermi level, and so lies several eV lower, so it's the distances between the lines here, the substrate's included, that compare with one. A shift is this line less the other, so that a positive one is a higher binding energy. Its initial-state part is the change in the depth of the shell's Kohn–Sham level without a hole, and its final-state part is the rest, which is negative where the hole is better screened. Satellites, multiplets and vibrations are left out.", "method": "Plane-wave PAW DFT in VASP 6.6.1, in r²SCAN, HSE06 and PBEsol, all on that one structure, with a cutoff of 450 eV, real-space projectors, Gaussian smearing of 0.05 eV, the Γ point, and the Coulomb kernel cut off across the vacuum. The PAW files are O, Zn, In_d, Ga_d, H, C and F. Each energy is the difference of two self-consistent total energies, with and without the hole (ΔSCF). The hole is spherical and has no spin, and the rest of the core is frozen. The runs have no spin. The electron leaves the slab. Our own classical correction turns the thin slab, with a hole in every cell, into a thick solid with one hole. It treats the hole as a charge in a layered dielectric (after Komsa and Pasquarello, Phys. Rev. Lett. 110, 095505, 2013), whose permittivity is the slab's own answer to a field in r²SCAN. With a hole the bands' fillings are held, with few or no empty bands, so VASP's warnings of too few bands and of their order are expected. The energy is minimised until a step gains under 3 meV, or for at most 16 steps (twice, if those still gain over 30), in PBEsol from the ground state's orbitals, and then in each other functional from the last one's. That aims at the state which grows out of the ground state, though where the hole pulls an empty level down, electrons can drift into it. Charges are Bader's, from critic2, and count the hole's own. They're only a rough guide to a shift, since a hole makes its atom's basin swell, and the border between two atoms of one element moves easily. So a species' gain of Bader electrons overstates what the hole draws from the slab, most of all where its atom is bonded to the surface. A bond here is a distance within about 0.4 Å of the sum of two covalent radii.", "scale": "The calculation gives only differences, so each functional is made to match one measured line of each element, which no shift depends on: F 1s at 694.31 eV in HF gas (as given by Beach, 1985); C 1s at 290.84 eV in CH4 gas (as given by Wang and Chong, 2025); Ga 2p3/2 at 1116.4 eV from the Fermi level in gallium (as given by the X-Ray Data Booklet), with HSE06 made to match r²SCAN on GaMe3 gas instead; In 3d5/2 at 443.9 eV from the Fermi level in indium (as given by the X-Ray Data Booklet), with HSE06 made to match r²SCAN on InMe3 gas instead; O 1s at 539.9 eV in H2O gas (as given by Ozaki et al., 2016); Zn 2p3/2 at 1021.8 eV from the Fermi level in zinc (as given by the X-Ray Data Booklet), with HSE06 made to match r²SCAN on ZnMe2 gas instead. ", "known_errors": "Our lab check was on OH, water and small molecules on oxides, half of them on TiO₂. r²SCAN missed 14 measured shifts between two lines of one element in one sample by 0.30 eV on average, or 11% of their mean size (HSE06 by 0.31 eV and PBEsol by 0.29 eV), and by 1.1 at most, and had the right sign in 14 of the 14 of 0.2 eV or more. It missed 4 distances between lines of unlike elements by 0.34 eV on average, or 0.16% (HSE06 by 0.26 eV and PBEsol by 0.53 eV), and by 0.5 at most. That met our own marks. It had no case like this one, with such a species on this sort of substrate, so these values' errors may be larger. The scale of Ga, In and Zn is set in a metallic crystal, and carries over to other materials less well. On such scales r²SCAN's binding energies of gases were off from measurements by -0.1 to +0.1 eV for Sn, -1.2 to -0.3 eV for Ti, -1.1 to -0.3 eV for Cr, +0.3 to +0.4 eV for Fe and +0.2 to +0.9 eV for Co (at most 0.3%), and no other element was tested. A distance between such a line and another element's has that error too, and shifts between like compounds should be surer. On the molecules by which we chose the PAW files, r²SCAN's shifts differed on average from those of all-electron PySCF, whose whole core relaxes, by 0.03 eV for F (3%; 8 molecules; 0.01 eV in the final-state part alone), 0.05 eV for C (1%; 10 molecules; 0.03 eV in the final-state part alone), 0.04 eV for Ga (2%; 4 molecules; 0.29 eV in the final-state part alone), 0.04 eV for In (2%; 3 molecules; 0.08 eV in the final-state part alone), 0.03 eV for O (2%; 8 molecules; 0.05 eV in the final-state part alone) and 0.14 eV for Zn (6%; 3 molecules; 0.29 eV in the final-state part alone). In tests on a few insulators and semiconductors, a line moved by 0.03 eV on average and 0.16 at most with the holes twice as far apart, at the same coverage (21 holes, in PBEsol); by 0.03 eV on average and 0.10 at most with a thicker slab (9 holes, in PBEsol); by 0.01 eV on average and 0.08 at most with a finer k-mesh (15 holes, in PBEsol); by 0.03 eV on average and 0.13 at most with a cutoff of 600 eV and exact projectors (9 holes, in r²SCAN). Between our thin slabs of one compound, the distance of the substrate's own lines from each other varies by up to about 0.4 eV (0.7 in SrTiO₃). No shift of a surface species from a free molecule was checked against measurements, and such a one also has the error of the face's vacuum level. The lines are for this coverage, and include the field of the species in the other cells. In three PBEsol tests outside metals, a quarter of the coverage moved a line by 0.14 to 0.37 eV, or 14 to 27% of the species' change to the vacuum level. A line also depends on its structure: bonds 0.02 Å shorter moved one molecule's Hf 4f by 0.22 eV.", "substrate": {"about": "Its own lines are of a hole on one atom near the clean slab's middle, which is only 5 Å under its outermost atoms, moved by their initial-state shifts to the mean of that element's atoms there.", "binding_energy_eV": {"In 3d5/2": {"r²SCAN": 450.38, "HSE06": 450.5, "PBEsol": 450.19}, "Ga 2p3/2": {"r²SCAN": 1123.01, "HSE06": 1123.15, "PBEsol": 1122.76}, "Zn 2p3/2": {"r²SCAN": 1027.16, "HSE06": 1027.3, "PBEsol": 1027.0}, "O 1s": {"r²SCAN": 536.04, "HSE06": 536.05, "PBEsol": 536.09}}, "standard_deviation_of_those_atoms'_levels_in_r²SCAN_eV": {"In": 0.25, "Ga": 0.2, "Zn": 0.23, "O": 0.27}, "electronic_permittivity_in_the_slab's_middle_in_r²SCAN": 4.2, "change_of_the_vacuum_level_from_the_clean_face's_in_r²SCAN_eV": -0.12}, "lines": [{"line": "F 1s", "atom": "F1", "which_is": "F in CHF3 (which has no bond to the surface), bonded to C", "atoms_like_it_with_itself": 3, "bond_lengths_ang": {"C": [1.35]}, "height_over_the_clean_face's_outermost_heavy_atom_ang": 0.6, "binding_energy_eV": {"r²SCAN": 694.21, "HSE06": 694.28, "PBEsol": 694.04}, "shifts": [{"from": "free CHF3's F bonded to C", "eV": {"r²SCAN": -0.34, "HSE06": -0.29, "PBEsol": -0.51}, "initial-state_part_in_r²SCAN_eV": 1.19, "final-state_part_in_r²SCAN_eV": -1.53}], "in_r²SCAN": {"bader_charge_without_and_with_the_hole_e": [-0.67, 0.06], "species'_gain_of_bader_electrons_with_the_hole": 0.08, "range_of_the_like_atoms'_initial-state_shifts_from_this_one_eV": [-0.15, 0.23], "correction_for_the_hole's_images_already_included_eV": 2.95}}, {"line": "C 1s", "atom": "C2", "which_is": "C in CHF3 (which has no bond to the surface), bonded to H and 3 F", "atoms_like_it_with_itself": 1, "bond_lengths_ang": {"H": [1.09], "F": [1.32, 1.35, 1.39]}, "height_over_the_clean_face's_outermost_heavy_atom_ang": 0.9, "doubt": "Its energy was slow to settle, probably as electrons drifted into a level that the hole pulls down. So every functional's value may include some or all of that transfer, and a measured line may be split, or lie higher. ", "binding_energy_eV": {"r²SCAN": 298.33, "HSE06": 298.62, "PBEsol": 297.96}, "shifts": [{"from": "free CHF3's C bonded to H and 3 F", "eV": {"r²SCAN": -0.74, "HSE06": -0.64, "PBEsol": -0.9}, "initial-state_part_in_r²SCAN_eV": 0.8, "final-state_part_in_r²SCAN_eV": -1.54}], "in_r²SCAN": {"bader_charge_without_and_with_the_hole_e": [1.72, 0.85], "species'_gain_of_bader_electrons_with_the_hole": 0.14, "correction_for_the_hole's_images_already_included_eV": 2.95}}], "agreement_of_the_functionals": {"shifts_whose_sign_they_agree_on": 2, "shifts_whose_sign_they_disagree_on": 0, "their_mean_span": "0.24 eV, or 44% of the shifts' mean size"}, "structure": {"about": "In Å, with z along the outward normal. The atoms with lines are numbered, and the rest of the species and the slab's nearest atoms follow.", "cell_ang": [[10.829, 0.0, 0.0], [0.318, 10.751, 0.0], [0.0, 0.0, 24.0]], "atoms": ["F1 0.00 0.00 0.00", "C2 -1.30 0.24 0.26", "H -1.61 1.19 -0.18", "F -1.99 -0.82 -0.32", "F -1.50 0.15 1.56", "O -0.53 2.99 -0.64", "Zn -2.77 -0.70 -2.46", "O -2.41 1.15 -2.57", "In 0.99 2.26 -1.74", "O -1.44 -1.97 -3.10", "O 0.40 0.70 -2.96", "Zn 0.59 -1.15 -2.94", "Ga -1.06 4.23 -1.81", "Zn -0.47 -3.50 -2.12", "O -4.65 -0.93 -2.72"]}, "run_times": ["the ground state of a slab in VASP, in PBEsol and then r²SCAN and then HSE06, with its answer to a field (98 atoms): 2,478 s on 16 vCPUs (AMD EPYC).", "a core hole of a slab in VASP, in PBEsol and then r²SCAN and then HSE06, 2 runs (98 atoms): 835 to 1,018 s each on 16 vCPUs (AMD EPYC)."]}